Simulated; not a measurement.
{"formula": "Li2RuF6", "space_group": "P4_2/mnm", "property": "band gap and magnetic moments under pressure", "method": {"name": "r²SCAN, from cells of slightly less and more volume with the shape and atoms relaxed, at 0 K", "program": "dft", "known_error": "In our tests of r²SCAN on nine mostly stiff crystals without moments, the gap's dE/d ln V was on average 1.0 eV from the measured one and its dE/dP 7 meV per GPa, though a soft crystal's error per GPa can be many times that, and those tests say nothing of a magnet's slopes."}, "notes": ["The remaining notes are on the crystal's structure and ground state.", "r²SCAN can choose the wrong magnetic order, or give one to a crystal that really has none."], "caution": "Some of these results are doubtful; see the notes after them.", "structure": {"cell": {"a": 4.601, "c": 9.136}, "sites": [["Li", "4e", 0, 0, 0.3317], ["Ru", "2a", 0, 0, 0], ["F", "4f", 0.2907, 0.2907, 0], ["F", "8j", 0.3039, 0.3039, 0.3392]], "relaxed_in": "r²SCAN", "starting_structure": "a calculated one from the Materials Project"}, "values": {"gap_slope_with_pressure_meV_per_GPa": -4.9, "gap_slope_with_log_volume_eV": 0.28, "least_direct_gap_slope_with_log_volume_eV": 0.13, "log_moment_slope_with_log_volume": 0.03, "hydrostatic_bulk_modulus_GPa": 56.3}, "ground_state": {"method": "r²SCAN", "program": "dft", "energy_above_hull_meV_per_atom": 0, "band_gap_eV": 0.78, "magnetic_order": "antiferromagnetic"}, "notes_on_the_results": {"notes": ["With 2% less and more volume (steps of 0.02 in ln V), and the shape and atoms relaxed, in the same magnetic order, the pressure changes by +1.19 and −1.06 GPa, which is a bulk modulus of 56.3 GPa. Each 1% of volume changes a by 0.34% and c by 0.32%.", "The r²SCAN gap changes by −6 meV when squeezed and by +5 meV when stretched, so dE/d ln V is 0.28 eV and dE/dP is −4.9 meV per GPa.", "The least direct gap changes by −3 meV when squeezed and by +2 meV when stretched, so its dE/d ln V is 0.13 eV and its dE/dP is −2.3 meV per GPa.", "The integral of the spin density's size, which is 0.23 μB per atom, changes by −0.06% when squeezed and by +0.06% when stretched, so d ln m/d ln V is 0.03.", "A slope of under 1 eV in the volume is within the method's error, so even its sign is unsure.", "The remaining notes are on the crystal's structure and ground state.", "Without a U, the gap in r²SCAN of a compound with moments on an open d shell can be several times too narrow.", "The ground state leaves out spin–orbit coupling, which is strong on Ru, and can change or remove the moments, and with them the order and any gap."]}, "run_times": {"this_property": ["r²SCAN relaxation in a fixed cell, 6 runs (36 atoms, 96 k-points, spin-polarised): from 18 s (1 step) to 37 s (4 steps) on 16 vCPUs (AMD EPYC), summing to 3.1 min.", "r²SCAN single point with band energies, 3 runs (36 atoms, 96 k-points, spin-polarised): from 21 s (bands at 23 k-points) to 29 s (bands at 48 k-points) on 16 vCPUs (AMD EPYC), summing to 76 s.", "Together these used 70 vCPU-minutes."]}}